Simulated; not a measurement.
{"formula": "CdZnSe2", "space_group": "Cm", "property": "Seebeck coefficient against doping and temperature", "of": {"carriers": "holes"}, "method": {"name": "Boltzmann equation at a constant relaxation time, on r²SCAN's bands with spin–orbit coupling and without rVV10", "program": "The DFT code and BoltzTraP2 26.3.1"}, "notes": ["BoltzTraP2 interpolated the bands from 244 k-points that symmetry leaves distinct, and misses further points near the edges by about 1 meV.", "Each mass is that of one parabolic band with as many holes and the same conductivity or Seebeck coefficient.", "The values without an axis are for grains of all orientations side by side. In so low a symmetry the axes are the conductivity's principal ones, which are found anew at each doping and temperature.", "While one sign of carrier conducts, the coefficient depends on how the relaxation time changes with energy, and not on its length. The second set of values has scattering in proportion to the density of states, which in doped crystals missed measurements by more, nearly always falling short, and sometimes had the wrong sign.", "Doping only moves the Fermi level in the static crystal's bands, which is crude at 10²¹ per cm³. Phonon drag and polarons are left out, and whether the crystal can be so doped or so heated isn't calculated.", "The remaining notes are on the crystal's structure and ground state.", "The gap in r²SCAN+rVV10 is typically 20 to 30% too narrow, by our tests."], "caution": "Some of these results are doubtful; see the notes after them.", "values": {"net_doping_per_cm3": [1e+18, 1e+19, 1e+20, 1e+21], "seebeck_coefficient_microvolt_per_K": {"300 K": [471, 284, 135, 47], "600 K": [601, 405, 222, 90], "900 K": [672, 475, 284, 126]}, "seebeck_coefficient_with_scattering_by_density_of_states_microvolt_per_K": {"300 K": [353, 174, 71, 15], "600 K": [496, 302, 138, 36], "900 K": [551, 376, 194, 60]}, "seebeck_coefficient_by_axis_microvolt_per_K": {"best conducting": {"300 K": [446, 260, 124, 45], "600 K": [585, 389, 212, 90], "900 K": [663, 467, 278, 130]}, "second": {"300 K": [493, 302, 138, 48], "600 K": [607, 410, 224, 87], "900 K": [669, 473, 280, 127]}, "third": {"300 K": [506, 317, 151, 47], "600 K": [622, 425, 236, 92], "900 K": [686, 489, 295, 121]}}, "conductivity_over_relaxation_time_1e18_per_ohm_m_s": {"300 K": [0.041, 0.4, 3.5, 29], "600 K": [0.035, 0.34, 3.3, 28], "900 K": [0.031, 0.31, 3.1, 27]}, "conductivity_over_relaxation_time_by_axis_1e18_per_ohm_m_s": {"best conducting": {"300 K": [0.064, 0.59, 4.5, 33], "600 K": [0.045, 0.44, 4.1, 32], "900 K": [0.038, 0.38, 3.7, 31]}, "second": {"300 K": [0.034, 0.34, 3.4, 28], "600 K": [0.032, 0.32, 3.1, 27], "900 K": [0.029, 0.29, 2.9, 25]}, "third": {"300 K": [0.025, 0.25, 2.7, 26], "600 K": [0.027, 0.27, 2.7, 25], "900 K": [0.026, 0.26, 2.6, 24]}}, "undoped_seebeck_coefficient_microvolt_per_K": {"900 K": -520}, "undoped_seebeck_coefficient_with_scattering_by_density_of_states_microvolt_per_K": {"900 K": -701}, "undoped_seebeck_coefficient_by_axis_microvolt_per_K": {"best conducting": {"900 K": -475}, "second": {"900 K": -552}, "third": {"900 K": -536}}, "undoped_conductivity_over_relaxation_time_1e18_per_ohm_m_s": {"900 K": 0.002}, "undoped_conductivity_over_relaxation_time_by_axis_1e18_per_ohm_m_s": {"best conducting": {"900 K": 0.002}, "second": {"900 K": 0.002}, "third": {"900 K": 0.0019}}, "undoped_carriers_of_each_sign_per_cm3": {"900 K": 8600000000000000.0}, "fermi_level_below_the_valence_band_top_eV": {"300 K": [-0.07, 0.0, 0.08, 0.28], "600 K": [-0.21, -0.09, 0.04, 0.27], "900 K": [-0.38, -0.2, -0.01, 0.25]}, "conductivity_mass_in_electron_masses": {"300 K": [0.69, 0.71, 0.8, 0.98], "600 K": [0.81, 0.82, 0.85, 1.0], "900 K": [0.9, 0.9, 0.92, 1.1]}, "seebeck_mass_in_electron_masses": {"300 K": [0.84, 0.9, 1.1, 1.6], "600 K": [1.2, 1.2, 1.3, 1.6], "900 K": [1.3, 1.3, 1.4, 1.6]}, "highest_power_factor_over_relaxation_time_1e10_W_per_m_K2_s": {"300 K": 6.7, "600 K": 23, "900 K": 43}, "doping_at_that_power_factor_per_cm3": {"300 K": 2e+20, "600 K": 9e+20, "900 K": 1e+21}, "seebeck_coefficient_at_that_power_factor_microvolt_per_K": {"300 K": 105, "600 K": 94, "900 K": 126}, "with_a_coefficient_of_at_least_100_microvolt_per_K": {"highest_power_factor_over_relaxation_time_1e10_W_per_m_K2_s": {"600 K": 23}, "doping_at_that_power_factor_per_cm3": {"600 K": 8e+20}, "seebeck_coefficient_at_that_power_factor_microvolt_per_K": {"600 K": 101}}, "gap_of_these_bands_eV": 1.26}, "structure": {"cell": {"a": 13.726, "b": 4.123, "c": 7.23, "beta": 99.62}, "sites": [["Cd", "2a", 0, 0, 0], ["Cd", "2a", 0.2438, 0, 0.7335], ["Zn", "2a", 0.4926, 0, 0.484], ["Zn", "2a", 0.7485, 0, 0.2447], ["Se", "2a", 0.1949, 0, 0.0709], ["Se", "2a", 0.4381, 0, 0.7878], ["Se", "2a", 0.6731, 0, 0.5285], ["Se", "2a", 0.9295, 0, 0.3179]], "relaxed_in": "r²SCAN+rVV10", "starting_structure": "a calculated one from the Alexandria database"}, "ground_state": {"method": "r²SCAN+rVV10", "program": "dft", "energy_above_hull_meV_per_atom": 10, "magnetic_order": "none"}, "notes_on_the_results": {"notes": ["The bands have a gap of 1.26 eV, against a gap of 1.36 eV without spin–orbit coupling.", "Within 0.3 eV of their top, the valence bands have maxima at Γ (one valley) and at Γ (one valley, 0.06 eV lower).", "At 900 K and light doping, the undoped crystal's own electrons and holes shrink the second set's values, which then hang on the gap.", "The undoped values hang on the gap, and the coefficient above all on the assumption that electrons and holes have the same relaxation time. At 900 K they hold only for a perfect crystal, since a real one's defects can outnumber so few carriers. At 300 and 600 K the gap is too wide for the sums to give them.", "The highest power factor is sought among the dopings of 10¹⁷ to 10²¹ per cm³ that give the coefficient the carriers' own sign, and leave the Fermi level within 0.5 eV of the gap. At 900 K it is still rising at one of those limits. At 600 K its coefficient is under 100 μV/K in size, so the carriers' own conduction of heat would leave a poor thermoelectric.", "The remaining notes are on the crystal's structure and ground state.", "Another structure of this formula, one built by analogy in space group I-42d, lies 5 meV per atom below the crystal."], "on_the_method": {"known_error": "In our only tests with gaps over 1 eV in r²SCAN, on three oxides and TiCoSb, whose gaps reach 2.2 eV, it fell short of all 14 measured coefficients, typically by a third."}}, "run_times": {"this_property": ["r²SCAN single point, 2 runs (8 atoms): 9 s (48 k-points) and 24 s (200 k-points) on 4 vCPUs (AMD EPYC).", "r²SCAN single point with band energies, 2 runs (8 atoms, 48 k-points): 8 s (bands at 5 k-points) and 26 s (bands at 108 k-points) on 4 vCPUs (AMD EPYC).", "r²SCAN+SOC single point with band energies, 4 runs (8 atoms, 48 k-points): from 21 s (bands at 26 k-points) to 44 s (bands at 114 k-points) on 16 vCPUs (AMD EPYC), summing to 2.1 min.", "BoltzTraP2, band interpolation and Boltzmann transport (8 atoms, 14 bands, 244 irreducible k-points): 19 s on 4 vCPUs (Intel Xeon).", "BoltzTraP2, band interpolation and search for valleys (8 atoms, 14 bands, 244 irreducible k-points): 15 s on 4 vCPUs (Intel Xeon).", "Together these used 41 vCPU-minutes."]}}